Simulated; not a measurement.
{"formula": "Mn2Te3O8", "space_group": "C2/c", "property": "lattice thermal conductivity", "of": {"temperature_K": 300}, "method": {"name": "the phonons' Boltzmann equation with three-phonon, four-phonon and isotope scattering but none by spins, and wave-like tunnelling between branches, on forces from r²SCAN+U", "program": "The DFT code, phono3py 4.13 and FourPhonon 1.3, with our own scripts for the force constants", "known_error": "In our test of r²SCAN near 300 K on 44 crystals that are bonded in three dimensions, it lay typically 13% above single crystals' measured values and 50% above polycrystals', and one in ten was off by a factor of 2. None of those was a metal or a magnet, or held hydrogen."}, "notes": ["The crystal is taken as perfectly ordered, and any mixing of its elements on one kind of site, as in a solid solution, would usually lower the conductivity, and greatly if their masses differ widely.", "The conductivity is a mean over directions, for the perfect lattice as it is at 0 K, whether or not that survives to this temperature.", "The force constants were fitted to the forces in 36 randomly displaced supercells, with Born charges found by perturbation theory with PBEsol+U, on the crystal as relaxed in that, with a U of 3.9 eV on Mn.", "The forces are those of the antiferromagnetic state that was calculated, at 0 K. Heat that the spins carry is left out, and so is their scattering of phonons. That scattering would lower the lattice's part, above all where the spins are disordered. In our test at 300 K, MnF₂, MnO and MnTe, and NiO and Fe₂O₃ with a U, came out at 0.7 to 1.4 times their measured conductivities, but Cr₂O₃ at 3.4 times.", "The strongest bonds set the cubic forces' share, which says little of a loosely held atom.", "The carriers' medians are weighted by the heat that each mode carries, and that of the free path needn't be the product of the other two. These medians follow whichever modes still carry the heat, so more scattering can raise them.", "Branches are counted from the lowest at each wavevector.", "The phonons' mesh has 270 wavevectors, and a listed mode's share of the heat is that of all its equivalent wavevectors together. The modes nearest Γ also stand for the longer waves that the mesh misses, so their shares, and those of the lowest frequencies, depend on the mesh.", "Tunnelling between branches is in the conductivity, and is left out of the shares of the heat and of the medians.", "An element's sites are numbered in the order in which the structure lists them.", "The heat capacity and the diffusivity too are the vibrations' alone.", "Wavevectors q are in the reciprocal axes of the conventional cell.", "The values leave out spin–orbit coupling.", "The remaining notes are on the crystal's structure and ground state.", "In our tests on oxides, the gap in r²SCAN with a U missed measured ones by 0.5 eV on average, and was about as often too wide as too narrow.", "r²SCAN+U can choose the wrong magnetic order, or give one to a crystal that really has none."], "values": {"conductivity_W_per_m_K": 1.9, "conductivity_by_axis_W_per_m_K": {"a": 2.1, "b": 1.7, "c": 2.1}, "principal_conductivities_W_per_m_K": [1.6, 1.7, 2.4], "isotopically_pure_conductivity_W_per_m_K": 1.9, "conductivity_in_100_nm_grains_W_per_m_K": 1.5, "conductivity_by_axis_within_one_100_nm_grain_W_per_m_K": {"a": 1.7, "b": 1.3, "c": 1.7}, "frequency_below_which_heat_is_carried_in_100_nm_grains_cm-1": {"50%": 44, "90%": 253}, "percent_of_heat_by_the_lowest_three_branches_in_100_nm_grains": 59, "lattice_thermal_diffusivity_mm2_per_s": 0.92, "isochoric_heat_capacity_MJ_per_m3_K": 2.07, "heat_carriers": {"median_free_path_nm": 20, "median_speed_km_per_s": 1.9, "median_lifetime_ps": 9.4, "percent_of_heat_capacity_that_carries_half_the_heat": 0.72}, "frequency_below_which_heat_is_carried_cm-1": {"50%": 38, "90%": 200}, "percent_of_heat_by_frequency_cm-1": {"0 to 50": 67, "50 to 100": 17, "100 to 150": 4, "150 to 200": 3, "200 to 250": 2, "250 to 300": 2, "300 to 350": 1, "350 to 400": 1, "over 400": 4}, "percent_of_heat_by_branch": {"1": 25, "2": 22, "3": 21, "4": 4, "5": 6, "6": 2, "7 to 78": 20}, "modes_that_carry_the_most_heat": [{"branch": 3, "at": "q = (0, 1/9, 0)", "equivalent_wavevectors": 2, "frequency_cm-1": 28, "speed_km_per_s": 3.7, "lifetime_ps": 34, "percent_of_heat": 4.1}, {"branch": 2, "at": "q = (0, 0, 1/5)", "equivalent_wavevectors": 2, "frequency_cm-1": 14, "speed_km_per_s": 2.5, "lifetime_ps": 67, "percent_of_heat": 2.8}, {"branch": 3, "at": "q = (0, 1/9, 1/5)", "equivalent_wavevectors": 4, "frequency_cm-1": 33, "speed_km_per_s": 3.4, "lifetime_ps": 17, "percent_of_heat": 2.7}, {"branch": 1, "at": "q = (0, 1/9, 1/5)", "equivalent_wavevectors": 4, "frequency_cm-1": 18, "speed_km_per_s": 2.1, "lifetime_ps": 42, "percent_of_heat": 2.6}, {"branch": 1, "at": "q = (0, 1/9, 0)", "equivalent_wavevectors": 2, "frequency_cm-1": 12, "speed_km_per_s": 1.8, "lifetime_ps": 79, "percent_of_heat": 2.2}, {"branch": 2, "at": "q = (1/3, 0, 0)", "equivalent_wavevectors": 2, "frequency_cm-1": 21, "speed_km_per_s": 2.6, "lifetime_ps": 27, "percent_of_heat": 2.2}, {"branch": 1, "at": "q = (1/3, 1/9, 0)", "equivalent_wavevectors": 4, "frequency_cm-1": 24, "speed_km_per_s": 2.2, "lifetime_ps": 26, "percent_of_heat": 2.1}, {"branch": 3, "at": "q = (0, 0, 1/5)", "equivalent_wavevectors": 2, "frequency_cm-1": 23, "speed_km_per_s": 4.0, "lifetime_ps": 19, "percent_of_heat": 2.0}], "heat_capacity_weighted_anharmonic_linewidth_percent_of_frequency": 3.5, "cubic_forces_at_classical_thermal_displacements_percent_of_harmonic": 16, "four_phonon_percent_of_heat_carrying_phonons_scattering": 12, "tunnelling_percent_of_conductivity": 21}, "structure": {"cell": {"a": 12.933, "b": 5.411, "c": 11.917, "beta": 97.97}, "sites": [["Mn", "8f", 0.2294, 0.1991, 0.3511], ["Te", "4e", 0, 0.8606, 0.25], ["Te", "8f", 0.1378, 0.1878, 0.0573], ["O", "8f", 0.0762, 0.0756, 0.3528], ["O", "8f", 0.1157, 0.113, 0.6416], ["O", "8f", 0.1967, 0.3598, 0.1874], ["O", "8f", 0.239, 0.4848, 0.9722]], "relaxed_in": "r²SCAN+U (U = 1.7 eV on Mn)", "starting_structure": "a calculated one from the Materials Project"}, "ground_state": {"method": "r²SCAN+U", "program": "dft", "energy_above_hull_meV_per_atom": 0, "magnetic_order": "antiferromagnetic"}, "notes_on_the_results": {"notes": ["The direction of the lowest principal value lies 41° from the normal to b and c.", "The conductivity would be 11% higher without four-phonon scattering, and unchanged in the relaxation-time approximation.", "Our own correction for the longest sound waves, which phono3py's mesh samples poorly, gives 12% of the conductivity.", "The grains' walls are taken to scatter every phonon. The conductivity in grains includes 0.40 W/(m K) of tunnelling, which was calculated again with the walls' scattering added to the modes' widths. The values by axis within one grain include tunnelling.", "Tunnelling isn't calculated again for the mean values without four-phonon scattering and with one isotope of each element, but is held at 0.40 W/(m K).", "By the fitted force constants, the lowest optical mode at Γ is 51 cm⁻¹, moving the atoms mostly along b, with 64% of its kinetic energy on Te (33% on Te1 and 31% on Te2), 20% on O and 16% on Mn; and the lowest mode of the waves that double the cell, at the zone-boundary point q = (1, 0, 0), is 23 cm⁻¹, with 57% of its kinetic energy on Te (48% on Te2), 24% on O and 19% on Mn. Under 40 cm⁻¹ the fit can be off by tens of cm⁻¹, and can hide a weak instability. A mode can be low because its atoms are heavy, so these shares needn't show which atom is held most loosely.", "A separate calculation of its harmonic spectrum, by frozen waves, found no imaginary mode at its own wavevectors."]}, "run_times": {"this_property": ["Drawing of randomly displaced supercells: 3 s on 4 vCPUs (AMD EPYC).", "r²SCAN+U single point, 26 runs (spin-polarised): from 19 s (156 atoms, 1 k-point) to 3.4 min (156 atoms, 2×2×2 k-mesh) on 16 vCPUs, summing to 34 min.", "r²SCAN+U single point, 8 runs (spin-polarised): from 3 s (156 atoms, 1 k-point) to 6 s (156 atoms, 2×2×2 k-mesh) on one H100 GPU, summing to 37 s.", "r²SCAN+U single point, 6 runs (1 k-point, spin-polarised): from 65 s to 2.5 min (both of those: 156 atoms) on 4 vCPUs, summing to 12 min.", "PBEsol+U single point (52 atoms, 12 k-points, spin-polarised): 49 s on 4 vCPUs (Intel Xeon 6975P-C).", "PBEsol+U single point (52 atoms, 60 k-points, spin-polarised): 42 s on 16 vCPUs (Intel Xeon).", "PBEsol+U relaxation (52 atoms, 12 k-points, spin-polarised, 8 steps): 37 s on 16 vCPUs (AMD EPYC).", "PBEsol+U single point with band energies, 3 runs (52 atoms, 60 k-points, spin-polarised): from 52 s (bands at 33 k-points) to 1.9 min (bands at 47 k-points) on 16 vCPUs (AMD EPYC), summing to 3.9 min.", "PBEsol+U single point with band energies (52 atoms, 60 k-points, bands at 26 k-points, spin-polarised): 5 s on one H100 GPU.", "PBEsol+U DFPT permittivity and Born charges with their ground state (52 atoms, 24 k-points, 64-point k-mesh for the field's response in a reduced basis, spin-polarised): 11 min on 32 vCPUs (AMD EPYC).", "phono3py and FourPhonon, phonon Boltzmann transport with three-phonon scattering and randomly sampled four-phonon processes, after a fit of force constants to given forces (26 atoms, 270 three-phonon q-points): 11 min on 16 vCPUs (AMD EPYC).", "Together these used 20 vCPU-hours and 43 s of an H100."]}}